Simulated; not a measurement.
{"formula": "VIr6Al5", "space_group": "Immm", "property": "Mössbauer parameters", "of": {"nucleus": "193Ir"}, "method": {"name": "r²SCAN", "program": "dft", "known_error": "These runs use the DFT code's usual PAW data, as the ground state did."}, "notes": ["The hyperfine field rests on the calculated magnetic order, leaves out its orbital and dipolar parts, which can be as large, and isn't given as a value. It has hardly been tested at this nucleus, and may be several times off.", "Spin–orbit coupling is left out, which can move the gradients at and beside Ir. In our tests it moved some heavy elements' by next to nothing, and Bi's in Bi₂Se₃ by over half.", "The gradients are those of the magnetic state, whose order, uneven filling of the orbitals or slight distortion can give a site a gradient or an asymmetry that the structure's symmetry forbids.", "The remaining notes are on the crystal's structure and ground state.", "r²SCAN can give a metal moments that are too large, or that the real one lacks, and can choose the wrong order."], "caution": "Some of these results are doubtful; see the notes after them.", "structure": {"cell": {"a": 4.245, "b": 6.015, "c": 12.748}, "sites": [["V", "2a", 0, 0, 0], ["Ir", "4h", 0, 0.2441, 0.5], ["Ir", "8l", 0, 0.2531, 0.1686], ["Al", "2d", 0.5, 0, 0.5], ["Al", "4i", 0, 0, 0.3323], ["Al", "4j", 0.5, 0, 0.163]], "relaxed_in": "r²SCAN", "starting_structure": "a calculated one from the Alexandria database"}, "values": {"sites": {"Ir1": {"isomer_shift_mm_per_s": -0.2, "quadrupole_splitting_mm_per_s": 0.13, "Vzz_1e21_V_per_m2": 0.82, "asymmetry": 0.4, "Vzz_axis": "along c", "contact_hyperfine_field_T": null}, "Ir2": {"isomer_shift_mm_per_s": -0.42, "quadrupole_splitting_mm_per_s": 0.25, "Vzz_1e21_V_per_m2": 1.57, "asymmetry": 0.37, "Vzz_axis": "at 46° to its shortest bond (to Al)", "contact_hyperfine_field_T": null}}, "mean_isomer_shift_mm_per_s": -0.35}, "ground_state": {"method": "r²SCAN", "program": "dft", "energy_above_hull_meV_per_atom": 35, "magnetic_order": "antiferromagnetic"}, "notes_on_the_results": {"notes": ["The parameters are for atoms at rest. Velocities are for the γ ray of 73 keV. The splitting has the sign of eQVzz, for the ground level's tabulated quadrupole moment Q of +751 mb (Stone, IAEA, INDC(NDS)-0833, 2021). A site's number counts its element's sites in the structure's order.", "At Ir1, a coarser mesh of k-points changes the quadrupole splitting by 0.02 mm/s.", "At Ir1 the calculation gives a contact hyperfine field of size 1.2 T.", "At Ir2, a coarser mesh of k-points changes the quadrupole splitting by 0.06 mm/s.", "At Ir2 the calculation gives a contact hyperfine field of size 0.5 T.", "By Löwdin's projections in the DFT code, Ir1's d orbitals hold 8.15 electrons, and dxy + dx²−y² − (dxz + dyz)/2 − dz² is −0.02, with z along the axis of Vzz; Ir2's d orbitals hold 8.17 electrons, and dxy + dx²−y² − (dxz + dyz)/2 − dz² is 0.00, with z along the axis of Vzz. These counts move charge from anions to cations, so they compare only between sites with like neighbours, and to about 0.03 electron. A positive imbalance makes Vzz more positive, but uneven p orbitals, which aren't counted, often outweigh it.", "The isomer shift is against Ir metal, from the density at the nucleus by a straight line that is fitted to the measured shifts of 7 sites. So few sites make the known error itself unsure, and five of them are complex ions, which we calculated in salts of our own choice."]}, "run_times": {"this_property": ["r²SCAN single point with electric field gradients (24 atoms, 576 k-points, spin-polarised): 91 s on 16 vCPUs (Intel Xeon).", "r²SCAN single point with electric field gradients on a coarser k-mesh as a check (24 atoms, 256 k-points, spin-polarised): 98 s on 16 vCPUs (Intel Xeon).", "r²SCAN single point (24 atoms, 256 k-points, spin-polarised): 69 s on 16 vCPUs (AMD EPYC).", "Together these used 69 vCPU-minutes."]}}